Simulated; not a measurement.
{"material": "amorphous Al₂Si₂O₇ on GaN", "family": "amorphous insulators on GaN and silicon carbide", "design": {"channel": "GaN", "host": "Si", "guest": "Al", "share": 0.5, "nitrogen": 0}, "what": "one periodic stack of amorphous Al₂Si₂O₇ and GaN(0001), with two interfaces", "formula": "Al22Ga120H18N120O86Si22", "method": "Quenched from the melt with the learned potential PET-MAD, and partly relaxed in r²SCAN with the channel's inner planes held. The barriers use this stack's line-up, HSE06 edges for the channel, and dielectric-dependent PBE0 edges for the vibrating glass. The channel is two mirrored halves, whose backs are capped with hydrogen and face each other across a gap.", "check_against_measurements": {"summary": "Barriers for holes were compared with 18 photoemission values from three groups, mostly of simple oxides on GaN. A change of insulator within one group's values was 0.63 eV off, against 1.03 eV for predicting no change, but among the metal oxides alone it was hardly better than predicting no change. Barriers for electrons failed the same check (1.6 eV off, no better than no change), and oxynitrides, the interface's own dipole and the other properties are unchecked.", "properties": {"barrier for holes": {"bar": "missed, with an error in a change of 0.63 eV, where 0.5 was allowed and predicting no change gives 1.03", "least_change_taken_as_resolved": "0.65 eV"}}, "failed": {"barrier for electrons": "an error in a change of 1.63 eV, against a bar of 0.50 and 1.60 for predicting no change"}}, "known_limit": "Against 12 measured cases on GaN and SiC, ten of this method's conduction edges were within about 0.8 eV, as often high as low. MgO's was about 3 eV too low, and that of an oxide of Al and Ti 1.5 eV too high. So a change in the barrier for electrons between insulators was no better than predicting none.", "caveats": ["By our own rule, a cell is partly crystallised if its cations' strongest Bragg peak is over half a perfect crystal's. Glassy ones have 0.15 to 0.4 of it, and some lie between.", "The hybrid's gaps of these glasses can miss those of real films by about 2 eV either way. Silica's is 9.9 eV against a measured 8.9 (Afanas'ev and Stesmans, 2000), and MgO's barriers on GaN are 2.3 eV for holes and 0.1 for electrons, against a measured 1.2 and 2.8 (Supardan and colleagues, 2019)."], "against_photoemission": "This very pair wasn't compared. In the check's Al₂O₃ on GaN, the insulator's conduction edge over the channel's valence edge is 0.13 eV above the median of 3 series of measurements (whose values span 0.8 eV), and the barrier for holes is within 0.1 eV of the median of 2 series of measurements (whose values span 0.8 eV). In the check's Al₀.₆₄Ti₀.₃₆O₁.₆₈ on GaN, the insulator's conduction edge over the channel's valence edge is 1.55 eV above one group's measured value, and the barrier for holes is 0.66 eV above one group's measured value. In the check's SiO₂ on GaN, the barrier for holes is within 0.1 eV of the median of 2 series of measurements (whose values span 1.2 eV). This design may miss by another amount.", "quench_ps": 13.8, "partly_crystallised": false, "strongest_bragg_peak_of_the_cations": 0.222, "barriers_ev": {"electrons": 4.921, "holes": 0.48}, "r2scan_gap_at_one_k_point_ev": 0.406, "largest_force_left_ev_angstrom": 0.053, "structure_from_learned_potential": {"lattice_angstrom": [[9.567, 5.524, 0.0], [-9.567, 5.524, 0.0], [0.0, 0.0, 46.895]], "sites_fractional": [["Ga", 0.9917, 0.4944, 0.5959], ["Ga", 0.1671, 0.8319, 0.5942], ["Ga", 0.0003, 0.9978, 0.5972], ["Ga", 0.1656, 0.3352, 0.596], ["Ga", 0.3392, 0.6663, 0.5987], ["Ga", 0.338, 0.168, 0.5993], ["Ga", 0.495, 0.4937, 0.5964], ["Ga", 0.6677, 0.8333, 0.5985], ["Ga", 0.5042, 0.0046, 0.5998], ["Ga", 0.6645, 0.3351, 0.5964], ["Ga", 0.8358, 0.6651, 0.5994], ["Ga", 0.8325, 0.1651, 0.5956], ["N", 0.1669, 0.6629, 0.5871], ["N", 0.3338, 0.9982, 0.5853], ["N", 0.1691, 0.1673, 0.586], ["N", 0.332, 0.4997, 0.5832], ["N", 0.5013, 0.8356, 0.5852], ["N", 0.498, 0.3311, 0.5825], ["N", 0.666, 0.6646, 0.5863], ["N", 0.8324, 0.9977, 0.5839], ["N", 0.6684, 0.1698, 0.5842], ["N", 0.8312, 0.4995, 0.5827], ["N", 0.0019, 0.8322, 0.5839], ["N", 0.9988, 0.3314, 0.5827], ["Ga", 0.1671, 0.6655, 0.5428], ["Ga", 0.3348, 0.0012, 0.5429], ["Ga", 0.1677, 0.1668, 0.5433], ["Ga", 0.3334, 0.5001, 0.5421], ["Ga", 0.5007, 0.8342, 0.5434], ["Ga", 0.4998, 0.3331, 0.542], ["Ga", 0.6669, 0.6665, 0.5435], ["Ga", 0.8328, 0.9993, 0.5424], ["Ga", 0.6667, 0.1673, 0.5426], ["Ga", 0.8324, 0.4998, 0.5421], ["Ga", 0.9992, 0.8327, 0.5422], ["Ga", 0.9997, 0.3327, 0.5417], ["N", 0.0, 0.5, 0.5293], ["N", 0.1667, 0.8333, 0.5293], ["N", 0.0, 0.0, 0.5293], ["N", 0.1667, 0.3333, 0.5293], ["N", 0.3333, 0.6667, 0.5293], ["N", 0.3333, 0.1667, 0.5293], ["N", 0.5, 0.5, 0.5293], ["N", 0.6667, 0.8333, 0.5293], ["N", 0.5, 0.0, 0.5293], ["N", 0.6667, 0.3333, 0.5293], ["N", 0.8333, 0.6667, 0.5293], ["N", 0.8333, 0.1667, 0.5293], ["Ga", 0.0, 0.5, 0.4875], ["Ga", 0.1667, 0.8333, 0.4875], ["Ga", 0.0, 0.0, 0.4875], ["Ga", 0.1667, 0.3333, 0.4875], ["Ga", 0.3333, 0.6667, 0.4875], ["Ga", 0.3333, 0.1667, 0.4875], ["Ga", 0.5, 0.5, 0.4875], ["Ga", 0.6667, 0.8333, 0.4875], ["Ga", 0.5, 0.0, 0.4875], ["Ga", 0.6667, 0.3333, 0.4875], ["Ga", 0.8333, 0.6667, 0.4875], ["Ga", 0.8333, 0.1667, 0.4875], ["N", 0.1667, 0.6667, 0.4739], ["N", 0.3333, 1.0, 0.4739], ["N", 0.1667, 0.1667, 0.4739], ["N", 0.3333, 0.5, 0.4739], ["N", 0.5, 0.8333, 0.4739], ["N", 0.5, 0.3333, 0.4739], ["N", 0.6667, 0.6667, 0.4739], ["N", 0.8333, 1.0, 0.4739], ["N", 0.6667, 0.1667, 0.4739], ["N", 0.8333, 0.5, 0.4739], ["N", 0.0, 0.8333, 0.4739], ["N", 1.0, 0.3333, 0.4739], ["Ga", 0.1667, 0.6667, 0.4322], ["Ga", 0.3333, 1.0, 0.4322], ["Ga", 0.1667, 0.1667, 0.4322], ["Ga", 0.3333, 0.5, 0.4322], ["Ga", 0.5, 0.8333, 0.4322], ["Ga", 0.5, 0.3333, 0.4322], ["Ga", 0.6667, 0.6667, 0.4322], ["Ga", 0.8333, 1.0, 0.4322], ["Ga", 0.6667, 0.1667, 0.4322], ["Ga", 0.8333, 0.5, 0.4322], ["Ga", 0.0, 0.8333, 0.4322], ["Ga", 1.0, 0.3333, 0.4322], ["N", 0.0, 0.5, 0.4185], ["N", 0.1667, 0.8333, 0.4185], ["N", 0.0, 0.0, 0.4185], ["N", 0.1667, 0.3333, 0.4185], ["N", 0.3333, 0.6667, 0.4185], ["N", 0.3333, 0.1667, 0.4185], ["N", 0.5, 0.5, 0.4185], ["N", 0.6667, 0.8333, 0.4185], ["N", 0.5, 0.0, 0.4185], ["N", 0.6667, 0.3333, 0.4185], ["N", 0.8333, 0.6667, 0.4185], ["N", 0.8333, 0.1667, 0.4185], ["Ga", 0.0, 0.5, 0.3768], ["Ga", 0.1667, 0.8333, 0.3768], ["Ga", 0.0, 0.0, 0.3768], ["Ga", 0.1667, 0.3333, 0.3768], ["Ga", 0.3333, 0.6667, 0.3768], ["Ga", 0.3333, 0.1667, 0.3768], ["Ga", 0.5, 0.5, 0.3768], ["Ga", 0.6667, 0.8333, 0.3768], ["Ga", 0.5, 0.0, 0.3768], ["Ga", 0.6667, 0.3333, 0.3768], ["Ga", 0.8333, 0.6667, 0.3768], ["Ga", 0.8333, 0.1667, 0.3768], ["N", 0.1667, 0.6667, 0.3631], ["N", 0.3333, 1.0, 0.3631], ["N", 0.1667, 0.1667, 0.3631], ["N", 0.3333, 0.5, 0.3631], ["N", 0.5, 0.8333, 0.3631], ["N", 0.5, 0.3333, 0.3631], ["N", 0.6667, 0.6667, 0.3631], ["N", 0.8333, 1.0, 0.3631], ["N", 0.6667, 0.1667, 0.3631], ["N", 0.8333, 0.5, 0.3631], ["N", 0.0, 0.8333, 0.3631], ["N", 1.0, 0.3333, 0.3631], ["H", 0.3333, 1.0, 0.3414], ["H", 0.1667, 0.1667, 0.3414], ["H", 0.3333, 0.5, 0.3414], ["H", 0.5, 0.8333, 0.3414], ["H", 0.6667, 0.6667, 0.3414], ["H", 0.6667, 0.1667, 0.3414], ["H", 0.8333, 0.5, 0.3414], ["H", 0.0, 0.8333, 0.3414], ["H", 1.0, 0.3333, 0.3414], ["Ga", 0.0038, 0.5079, 0.0029], ["Ga", 0.1691, 0.8384, 0.0002], ["Ga", 0.0014, 0.0016, 0.0004], ["Ga", 0.1679, 0.3355, 0.0013], ["Ga", 0.3392, 0.6678, 0.9994], ["Ga", 0.3334, 0.1654, 0.0032], ["Ga", 0.495, 0.4904, 0.9989], ["Ga", 0.6697, 0.8257, 0.9963], ["Ga", 0.504, 0.0022, 0.9989], ["Ga", 0.668, 0.3336, 0.0034], ["Ga", 0.8354, 0.6678, 0.0005], ["Ga", 0.8338, 0.1668, 0.9971], ["N", 0.1742, 0.673, 0.0135], ["N", 0.3358, 0.998, 0.0146], ["N", 0.1688, 0.1712, 0.0147], ["N", 0.3351, 0.5001, 0.0143], ["N", 0.5071, 0.8356, 0.0115], ["N", 0.4983, 0.3323, 0.0155], ["N", 0.6632, 0.6583, 0.0126], ["N", 0.8307, 0.9992, 0.0116], ["N", 0.6719, 0.1661, 0.0139], ["N", 0.8352, 0.5028, 0.0145], ["N", 0.0001, 0.833, 0.0144], ["N", 0.9986, 0.3342, 0.0127], ["Ga", 0.169, 0.6686, 0.0554], ["Ga", 0.334, 0.9991, 0.0558], ["Ga", 0.1669, 0.1673, 0.056], ["Ga", 0.3341, 0.5001, 0.0555], ["Ga", 0.5018, 0.8341, 0.0541], ["Ga", 0.4994, 0.334, 0.0563], ["Ga", 0.6657, 0.6655, 0.0547], ["Ga", 0.8322, 0.9998, 0.0541], ["Ga", 0.6677, 0.1657, 0.0553], ["Ga", 0.8335, 0.501, 0.0561], ["Ga", 0.0002, 0.8333, 0.0556], ["Ga", 0.9991, 0.3322, 0.0552], ["N", 0.0, 0.5, 0.069], ["N", 0.1667, 0.8333, 0.069], ["N", 0.0, 0.0, 0.069], ["N", 0.1667, 0.3333, 0.069], ["N", 0.3333, 0.6667, 0.069], ["N", 0.3333, 0.1667, 0.069], ["N", 0.5, 0.5, 0.069], ["N", 0.6667, 0.8333, 0.069], ["N", 0.5, 0.0, 0.069], ["N", 0.6667, 0.3333, 0.069], ["N", 0.8333, 0.6667, 0.069], ["N", 0.8333, 0.1667, 0.069], ["Ga", 0.0, 0.5, 0.1108], ["Ga", 0.1667, 0.8333, 0.1108], ["Ga", 0.0, 0.0, 0.1108], ["Ga", 0.1667, 0.3333, 0.1108], ["Ga", 0.3333, 0.6667, 0.1108], ["Ga", 0.3333, 0.1667, 0.1108], ["Ga", 0.5, 0.5, 0.1108], ["Ga", 0.6667, 0.8333, 0.1108], ["Ga", 0.5, 0.0, 0.1108], ["Ga", 0.6667, 0.3333, 0.1108], ["Ga", 0.8333, 0.6667, 0.1108], ["Ga", 0.8333, 0.1667, 0.1108], ["N", 0.1667, 0.6667, 0.1244], ["N", 0.3333, 1.0, 0.1244], ["N", 0.1667, 0.1667, 0.1244], ["N", 0.3333, 0.5, 0.1244], ["N", 0.5, 0.8333, 0.1244], ["N", 0.5, 0.3333, 0.1244], ["N", 0.6667, 0.6667, 0.1244], ["N", 0.8333, 1.0, 0.1244], ["N", 0.6667, 0.1667, 0.1244], ["N", 0.8333, 0.5, 0.1244], ["N", 0.0, 0.8333, 0.1244], ["N", 1.0, 0.3333, 0.1244], ["Ga", 0.1667, 0.6667, 0.1661], ["Ga", 0.3333, 1.0, 0.1661], ["Ga", 0.1667, 0.1667, 0.1661], ["Ga", 0.3333, 0.5, 0.1661], ["Ga", 0.5, 0.8333, 0.1661], ["Ga", 0.5, 0.3333, 0.1661], ["Ga", 0.6667, 0.6667, 0.1661], ["Ga", 0.8333, 1.0, 0.1661], ["Ga", 0.6667, 0.1667, 0.1661], ["Ga", 0.8333, 0.5, 0.1661], ["Ga", 0.0, 0.8333, 0.1661], ["Ga", 1.0, 0.3333, 0.1661], ["N", 0.0, 0.5, 0.1798], ["N", 0.1667, 0.8333, 0.1798], ["N", 0.0, 0.0, 0.1798], ["N", 0.1667, 0.3333, 0.1798], ["N", 0.3333, 0.6667, 0.1798], ["N", 0.3333, 0.1667, 0.1798], ["N", 0.5, 0.5, 0.1798], ["N", 0.6667, 0.8333, 0.1798], ["N", 0.5, 0.0, 0.1798], ["N", 0.6667, 0.3333, 0.1798], ["N", 0.8333, 0.6667, 0.1798], ["N", 0.8333, 0.1667, 0.1798], ["Ga", 0.0, 0.5, 0.2215], ["Ga", 0.1667, 0.8333, 0.2215], ["Ga", 0.0, 0.0, 0.2215], ["Ga", 0.1667, 0.3333, 0.2215], ["Ga", 0.3333, 0.6667, 0.2215], ["Ga", 0.3333, 0.1667, 0.2215], ["Ga", 0.5, 0.5, 0.2215], ["Ga", 0.6667, 0.8333, 0.2215], ["Ga", 0.5, 0.0, 0.2215], ["Ga", 0.6667, 0.3333, 0.2215], ["Ga", 0.8333, 0.6667, 0.2215], ["Ga", 0.8333, 0.1667, 0.2215], ["N", 0.1667, 0.6667, 0.2352], ["N", 0.3333, 1.0, 0.2352], ["N", 0.1667, 0.1667, 0.2352], ["N", 0.3333, 0.5, 0.2352], ["N", 0.5, 0.8333, 0.2352], ["N", 0.5, 0.3333, 0.2352], ["N", 0.6667, 0.6667, 0.2352], ["N", 0.8333, 1.0, 0.2352], ["N", 0.6667, 0.1667, 0.2352], ["N", 0.8333, 0.5, 0.2352], ["N", 0.0, 0.8333, 0.2352], ["N", 1.0, 0.3333, 0.2352], ["H", 0.3333, 1.0, 0.2569], ["H", 0.1667, 0.1667, 0.2569], ["H", 0.3333, 0.5, 0.2569], ["H", 0.5, 0.8333, 0.2569], ["H", 0.6667, 0.6667, 0.2569], ["H", 0.6667, 0.1667, 0.2569], ["H", 0.8333, 0.5, 0.2569], ["H", 0.0, 0.8333, 0.2569], ["H", 1.0, 0.3333, 0.2569], ["O", 0.4786, 0.0286, 0.8067], ["O", 0.925, 0.3935, 0.7669], ["Al", 0.0183, 0.6814, 0.9453], ["Si", 0.9359, 0.2888, 0.7891], ["Si", 0.1753, 0.7914, 0.6775], ["O", 0.9345, 0.0449, 0.6835], ["Al", 0.8412, 0.0019, 0.6523], ["O", 0.5419, 0.1628, 0.868], ["O", 0.5386, 0.3914, 0.8357], ["O", 0.8899, 0.6987, 0.8692], ["O", 0.9767, 0.3506, 0.9131], ["O", 0.3036, 0.876, 0.654], ["Al", 0.7095, 0.0323, 0.7561], ["Si", 0.4965, 0.3297, 0.6505], ["O", 0.5698, 0.2792, 0.7312], ["O", 0.4142, 0.5745, 0.7931], ["O", 0.1753, 0.0795, 0.9141], ["O", 0.63, 0.3216, 0.9661], ["Si", 0.9887, 0.3297, 0.6479], ["O", 0.034, 0.2253, 0.7807], ["Si", 0.3297, 0.5012, 0.9478], ["O", 0.4516, 0.4696, 0.7289], ["O", 0.8529, 0.0219, 0.7474], ["O", 0.43, 0.3542, 0.8874], ["Si", 0.756, 0.7125, 0.939], ["O", 0.0325, 0.6642, 0.9101], ["Al", 0.3288, 0.4828, 0.6546], ["O", 0.2525, 0.7432, 0.7636], ["O", 0.0247, 0.6139, 0.8037], ["O", 0.8588, 0.8172, 0.9147], ["Si", 0.2361, 0.697, 0.7311], ["O", 0.1048, 0.2221, 0.7293], ["Al", 0.3068, 0.4102, 0.8811], ["Si", 0.0319, 0.6888, 0.8762], ["O", 0.0379, 0.0249, 0.9637], ["O", 0.3946, 0.1794, 0.6361], ["O", 0.8737, 0.6527, 0.6357], ["O", 0.7321, 0.8226, 0.8662], ["Si", 0.3838, 0.5328, 0.7094], ["O", 0.8613, 0.676, 0.9598], ["O", 0.5071, 0.2373, 0.9212], ["Si", 0.0165, 0.1165, 0.7547], ["O", 0.024, 0.5583, 0.859], ["O", 0.9905, 0.3684, 0.8198], ["O", 0.1611, 0.8365, 0.8662], ["O", 0.8787, 0.169, 0.6358], ["Al", 0.059, 0.8834, 0.7839], ["Si", 0.6071, 0.0704, 0.8779], ["O", 0.7278, 0.5755, 0.7315], ["O", 0.1696, 0.3844, 0.9613], ["O", 0.3618, 0.6477, 0.9613], ["O", 0.683, 0.5008, 0.7854], ["O", 0.4808, 0.6119, 0.6802], ["O", 0.0903, 0.6239, 0.672], ["O", 0.2495, 0.9514, 0.7892], ["O", 0.6541, 0.3801, 0.6349], ["O", 0.2355, 0.6137, 0.8245], ["Al", 0.9912, 0.574, 0.768], ["O", 0.5151, 0.0422, 0.9605], ["O", 0.9964, 0.3349, 0.6821], ["O", 0.9341, 0.708, 0.7662], ["O", 0.5549, 0.0435, 0.6364], ["Si", 0.3658, 0.09, 0.8059], ["O", 0.434, 0.4421, 0.959], ["O", 0.1519, 0.2517, 0.8778], ["O", 0.0852, 0.8676, 0.6763], ["O", 0.3418, 0.1379, 0.9638], ["Si", 0.8605, 0.8196, 0.8798], ["Si", 0.8642, 0.1886, 0.919], ["O", 0.6938, 0.7857, 0.9593], ["O", 0.2519, 0.423, 0.6887], ["O", 0.4236, 0.0146, 0.7447], ["Al", 0.3942, 0.9101, 0.7738], ["O", 0.5197, 0.9034, 0.8818], ["Si", 0.0663, 0.5367, 0.8271], ["O", 0.969, 0.9713, 0.635], ["O", 0.149, 0.3833, 0.6348], ["O", 0.5309, 0.3852, 0.6815], ["O", 0.0149, 0.5336, 0.9628], ["O", 0.4499, 0.2406, 0.791], ["O", 0.3836, 0.6498, 0.636], ["O", 0.8709, 0.2133, 0.9565], ["O", 0.5221, 0.7664, 0.8259], ["O", 0.1511, 0.8456, 0.9596], ["O", 0.324, 0.491, 0.9143], ["Al", 0.0206, 0.3908, 0.9481], ["O", 0.6504, 0.5687, 0.9236], ["Al", 0.5601, 0.7391, 0.7863], ["Si", 0.7565, 0.6337, 0.7634], ["O", 0.3665, 0.5174, 0.8523], ["Al", 0.6595, 0.1368, 0.8167], ["Al", 0.8227, 0.497, 0.6528], ["O", 0.0216, 0.8959, 0.8186], ["Al", 0.9854, 0.4902, 0.6974], ["O", 0.6764, 0.1111, 0.7278], ["Al", 0.1019, 0.237, 0.6939], ["Al", 0.4603, 0.2589, 0.8604], ["Si", 0.5968, 0.3684, 0.806], ["Al", 0.6115, 0.867, 0.8557], ["O", 0.6957, 0.3051, 0.8141], ["O", 0.5519, 0.8831, 0.7711], ["O", 0.5231, 0.8854, 0.6796], ["O", 0.1884, 0.1839, 0.6695], ["Si", 0.4671, 0.9821, 0.6661], ["O", 0.7746, 0.1415, 0.7897], ["O", 0.683, 0.8546, 0.639], ["Si", 0.072, 0.1104, 0.8953], ["O", 0.4866, 0.0965, 0.6893], ["O", 0.4371, 0.4315, 0.6344], ["O", 0.0655, 0.5766, 0.7301], ["Si", 0.5063, 0.179, 0.952], ["Al", 0.1719, 0.0166, 0.9477], ["Al", 0.0681, 0.0088, 0.6686], ["O", 0.3069, 0.1057, 0.8381], ["O", 0.93, 0.0928, 0.9103], ["Al", 0.1302, 0.9513, 0.8469], ["O", 0.9273, 0.4236, 0.6334], ["O", 0.2546, 0.8114, 0.7077], ["Si", 0.5399, 0.1268, 0.7238], ["O", 0.6898, 0.0604, 0.8476], ["O", 0.0746, 0.0141, 0.762], ["O", 0.8216, 0.4492, 0.687], ["O", 0.3347, 0.6322, 0.7241], ["O", 0.0089, 0.9754, 0.8721], ["Al", 0.5798, 0.4266, 0.7182], ["Si", 0.375, 0.6028, 0.8246], ["Al", 0.5142, 0.4002, 0.9212], ["O", 0.7067, 0.7415, 0.7731], ["O", 0.7157, 0.1395, 0.9048], ["Al", 0.5262, 0.7599, 0.66]]}, "structure_after_r2scan": {"lattice_angstrom": [[9.567, 5.524, 0.0], [-9.567, 5.524, 0.0], [0.0, 0.0, 46.895]], "sites_fractional": [["Ga", 0.9913, 0.4954, 0.5963], ["Ga", 0.1685, 0.8337, 0.5958], ["Ga", 0.0009, 0.9997, 0.5976], ["Ga", 0.1656, 0.3371, 0.5968], ["Ga", 0.3392, 0.667, 0.5995], ["Ga", 0.338, 0.1693, 0.5998], ["Ga", 0.4943, 0.4945, 0.5973], ["Ga", 0.6674, 0.8346, 0.5991], ["Ga", 0.5038, 0.0058, 0.6002], ["Ga", 0.6641, 0.3362, 0.5972], ["Ga", 0.8348, 0.6663, 0.5998], ["Ga", 0.8324, 0.1665, 0.5959], ["N", 0.167, 0.6642, 0.5871], ["N", 0.3339, 0.9998, 0.5854], ["N", 0.1695, 0.1695, 0.586], ["N", 0.3321, 0.5006, 0.5835], ["N", 0.5012, 0.8367, 0.5855], ["N", 0.4983, 0.3327, 0.5828], ["N", 0.6648, 0.6657, 0.5863], ["N", 0.8323, 0.9988, 0.584], ["N", 0.6684, 0.171, 0.5844], ["N", 0.8309, 0.5005, 0.5829], ["N", 0.0026, 0.8334, 0.5845], ["N", 0.9988, 0.3327, 0.5828], ["Ga", 0.1672, 0.6659, 0.5432], ["Ga", 0.3346, 0.0011, 0.5432], ["Ga", 0.1679, 0.1674, 0.5436], ["Ga", 0.3335, 0.5002, 0.5425], ["Ga", 0.5006, 0.8343, 0.5437], ["Ga", 0.4999, 0.3333, 0.5424], ["Ga", 0.6665, 0.6665, 0.5438], ["Ga", 0.8327, 0.9994, 0.5427], ["Ga", 0.6667, 0.1676, 0.5429], ["Ga", 0.8322, 0.4999, 0.5424], ["Ga", 0.9995, 0.8328, 0.5428], ["Ga", 0.9999, 0.333, 0.542], ["N", 0.0, 0.5, 0.5293], ["N", 0.1667, 0.8333, 0.5293], ["N", 0.0, 0.0, 0.5293], ["N", 0.1667, 0.3333, 0.5293], ["N", 0.3333, 0.6667, 0.5293], ["N", 0.3333, 0.1667, 0.5293], ["N", 0.5, 0.5, 0.5293], ["N", 0.6667, 0.8333, 0.5293], ["N", 0.5, 0.0, 0.5293], ["N", 0.6667, 0.3333, 0.5293], ["N", 0.8333, 0.6667, 0.5293], ["N", 0.8333, 0.1667, 0.5293], ["Ga", 0.0, 0.5, 0.4875], ["Ga", 0.1667, 0.8333, 0.4875], ["Ga", 0.0, 0.0, 0.4875], ["Ga", 0.1667, 0.3333, 0.4875], ["Ga", 0.3333, 0.6667, 0.4875], ["Ga", 0.3333, 0.1667, 0.4875], ["Ga", 0.5, 0.5, 0.4875], ["Ga", 0.6667, 0.8333, 0.4875], ["Ga", 0.5, 0.0, 0.4875], ["Ga", 0.6667, 0.3333, 0.4875], ["Ga", 0.8333, 0.6667, 0.4875], ["Ga", 0.8333, 0.1667, 0.4875], ["N", 0.1667, 0.6667, 0.4739], ["N", 0.3333, 1.0, 0.4739], ["N", 0.1667, 0.1667, 0.4739], ["N", 0.3333, 0.5, 0.4739], ["N", 0.5, 0.8333, 0.4739], ["N", 0.5, 0.3333, 0.4739], ["N", 0.6667, 0.6667, 0.4739], ["N", 0.8333, 1.0, 0.4739], ["N", 0.6667, 0.1667, 0.4739], ["N", 0.8333, 0.5, 0.4739], ["N", 0.0, 0.8333, 0.4739], ["N", 1.0, 0.3333, 0.4739], ["Ga", 0.1667, 0.6667, 0.4322], ["Ga", 0.3333, 1.0, 0.4322], ["Ga", 0.1667, 0.1667, 0.4322], ["Ga", 0.3333, 0.5, 0.4322], ["Ga", 0.5, 0.8333, 0.4322], ["Ga", 0.5, 0.3333, 0.4322], ["Ga", 0.6667, 0.6667, 0.4322], ["Ga", 0.8333, 1.0, 0.4322], ["Ga", 0.6667, 0.1667, 0.4322], ["Ga", 0.8333, 0.5, 0.4322], ["Ga", 0.0, 0.8333, 0.4322], ["Ga", 1.0, 0.3333, 0.4322], ["N", 0.0, 0.5, 0.4185], ["N", 0.1667, 0.8333, 0.4185], ["N", 0.0, 0.0, 0.4185], ["N", 0.1667, 0.3333, 0.4185], ["N", 0.3333, 0.6667, 0.4185], ["N", 0.3333, 0.1667, 0.4185], ["N", 0.5, 0.5, 0.4185], ["N", 0.6667, 0.8333, 0.4185], ["N", 0.5, 0.0, 0.4185], ["N", 0.6667, 0.3333, 0.4185], ["N", 0.8333, 0.6667, 0.4185], ["N", 0.8333, 0.1667, 0.4185], ["Ga", 0.0, 0.5, 0.3768], ["Ga", 0.1667, 0.8333, 0.3768], ["Ga", 0.0, 0.0, 0.3768], ["Ga", 0.1667, 0.3333, 0.3768], ["Ga", 0.3333, 0.6667, 0.3768], ["Ga", 0.3333, 0.1667, 0.3768], ["Ga", 0.5, 0.5, 0.3768], ["Ga", 0.6667, 0.8333, 0.3768], ["Ga", 0.5, 0.0, 0.3768], ["Ga", 0.6667, 0.3333, 0.3768], ["Ga", 0.8333, 0.6667, 0.3768], ["Ga", 0.8333, 0.1667, 0.3768], ["N", 0.1667, 0.6667, 0.3631], ["N", 0.3333, 1.0, 0.3631], ["N", 0.1667, 0.1667, 0.3631], ["N", 0.3333, 0.5, 0.3631], ["N", 0.5, 0.8333, 0.3631], ["N", 0.5, 0.3333, 0.3631], ["N", 0.6667, 0.6667, 0.3631], ["N", 0.8333, 1.0, 0.3631], ["N", 0.6667, 0.1667, 0.3631], ["N", 0.8333, 0.5, 0.3631], ["N", 0.0, 0.8333, 0.3631], ["N", 1.0, 0.3333, 0.3631], ["H", 0.3333, 1.0, 0.3414], ["H", 0.1667, 0.1667, 0.3414], ["H", 0.3333, 0.5, 0.3414], ["H", 0.5, 0.8333, 0.3414], ["H", 0.6667, 0.6667, 0.3414], ["H", 0.6667, 0.1667, 0.3414], ["H", 0.8333, 0.5, 0.3414], ["H", 0.0, 0.8333, 0.3414], ["H", 1.0, 0.3333, 0.3414], ["Ga", 0.0025, 0.5067, 0.0026], ["Ga", 0.1678, 0.8375, 0.0], ["Ga", 0.0007, 0.0007, 0.0004], ["Ga", 0.1665, 0.3351, 0.0012], ["Ga", 0.3382, 0.6673, 0.9993], ["Ga", 0.3324, 0.165, 0.0029], ["Ga", 0.493, 0.4895, 0.9986], ["Ga", 0.6688, 0.825, 0.9964], ["Ga", 0.5031, 0.002, 0.999], ["Ga", 0.6671, 0.3328, 0.0037], ["Ga", 0.8338, 0.6669, 0.0004], ["Ga", 0.8326, 0.1659, 0.997], ["N", 0.1731, 0.6722, 0.0134], ["N", 0.3345, 0.9974, 0.0146], ["N", 0.1683, 0.1713, 0.0147], ["N", 0.3341, 0.4995, 0.0143], ["N", 0.5063, 0.8351, 0.0115], ["N", 0.4969, 0.3319, 0.0155], ["N", 0.662, 0.6573, 0.0128], ["N", 0.8302, 0.9985, 0.0117], ["N", 0.6713, 0.1654, 0.0142], ["N", 0.8347, 0.5024, 0.0146], ["N", 0.9991, 0.8319, 0.0145], ["N", 0.9975, 0.3336, 0.013], ["Ga", 0.1688, 0.6686, 0.0552], ["Ga", 0.3337, 0.999, 0.0556], ["Ga", 0.1669, 0.1675, 0.0558], ["Ga", 0.334, 0.5, 0.0553], ["Ga", 0.5017, 0.8341, 0.054], ["Ga", 0.499, 0.334, 0.0562], ["Ga", 0.6655, 0.6651, 0.0546], ["Ga", 0.8321, 0.9997, 0.054], ["Ga", 0.6676, 0.1655, 0.0553], ["Ga", 0.8335, 0.5011, 0.056], ["Ga", 0.0, 0.8332, 0.0555], ["Ga", 0.9988, 0.3322, 0.0551], ["N", 0.0, 0.5, 0.069], ["N", 0.1667, 0.8333, 0.069], ["N", 0.0, 0.0, 0.069], ["N", 0.1667, 0.3333, 0.069], ["N", 0.3333, 0.6667, 0.069], ["N", 0.3333, 0.1667, 0.069], ["N", 0.5, 0.5, 0.069], ["N", 0.6667, 0.8333, 0.069], ["N", 0.5, 0.0, 0.069], ["N", 0.6667, 0.3333, 0.069], ["N", 0.8333, 0.6667, 0.069], ["N", 0.8333, 0.1667, 0.069], ["Ga", 0.0, 0.5, 0.1108], ["Ga", 0.1667, 0.8333, 0.1108], ["Ga", 0.0, 0.0, 0.1108], ["Ga", 0.1667, 0.3333, 0.1108], ["Ga", 0.3333, 0.6667, 0.1108], ["Ga", 0.3333, 0.1667, 0.1108], ["Ga", 0.5, 0.5, 0.1108], ["Ga", 0.6667, 0.8333, 0.1108], ["Ga", 0.5, 0.0, 0.1108], ["Ga", 0.6667, 0.3333, 0.1108], ["Ga", 0.8333, 0.6667, 0.1108], ["Ga", 0.8333, 0.1667, 0.1108], ["N", 0.1667, 0.6667, 0.1244], ["N", 0.3333, 1.0, 0.1244], ["N", 0.1667, 0.1667, 0.1244], ["N", 0.3333, 0.5, 0.1244], ["N", 0.5, 0.8333, 0.1244], ["N", 0.5, 0.3333, 0.1244], ["N", 0.6667, 0.6667, 0.1244], ["N", 0.8333, 1.0, 0.1244], ["N", 0.6667, 0.1667, 0.1244], ["N", 0.8333, 0.5, 0.1244], ["N", 0.0, 0.8333, 0.1244], ["N", 1.0, 0.3333, 0.1244], ["Ga", 0.1667, 0.6667, 0.1661], ["Ga", 0.3333, 1.0, 0.1661], ["Ga", 0.1667, 0.1667, 0.1661], ["Ga", 0.3333, 0.5, 0.1661], ["Ga", 0.5, 0.8333, 0.1661], ["Ga", 0.5, 0.3333, 0.1661], ["Ga", 0.6667, 0.6667, 0.1661], ["Ga", 0.8333, 1.0, 0.1661], ["Ga", 0.6667, 0.1667, 0.1661], ["Ga", 0.8333, 0.5, 0.1661], ["Ga", 0.0, 0.8333, 0.1661], ["Ga", 1.0, 0.3333, 0.1661], ["N", 0.0, 0.5, 0.1798], ["N", 0.1667, 0.8333, 0.1798], ["N", 0.0, 0.0, 0.1798], ["N", 0.1667, 0.3333, 0.1798], ["N", 0.3333, 0.6667, 0.1798], ["N", 0.3333, 0.1667, 0.1798], ["N", 0.5, 0.5, 0.1798], ["N", 0.6667, 0.8333, 0.1798], ["N", 0.5, 0.0, 0.1798], ["N", 0.6667, 0.3333, 0.1798], ["N", 0.8333, 0.6667, 0.1798], ["N", 0.8333, 0.1667, 0.1798], ["Ga", 0.0, 0.5, 0.2215], ["Ga", 0.1667, 0.8333, 0.2215], ["Ga", 0.0, 0.0, 0.2215], ["Ga", 0.1667, 0.3333, 0.2215], ["Ga", 0.3333, 0.6667, 0.2215], ["Ga", 0.3333, 0.1667, 0.2215], ["Ga", 0.5, 0.5, 0.2215], ["Ga", 0.6667, 0.8333, 0.2215], ["Ga", 0.5, 0.0, 0.2215], ["Ga", 0.6667, 0.3333, 0.2215], ["Ga", 0.8333, 0.6667, 0.2215], ["Ga", 0.8333, 0.1667, 0.2215], ["N", 0.1667, 0.6667, 0.2352], ["N", 0.3333, 1.0, 0.2352], ["N", 0.1667, 0.1667, 0.2352], ["N", 0.3333, 0.5, 0.2352], ["N", 0.5, 0.8333, 0.2352], ["N", 0.5, 0.3333, 0.2352], ["N", 0.6667, 0.6667, 0.2352], ["N", 0.8333, 1.0, 0.2352], ["N", 0.6667, 0.1667, 0.2352], ["N", 0.8333, 0.5, 0.2352], ["N", 0.0, 0.8333, 0.2352], ["N", 1.0, 0.3333, 0.2352], ["H", 0.3333, 1.0, 0.2569], ["H", 0.1667, 0.1667, 0.2569], ["H", 0.3333, 0.5, 0.2569], ["H", 0.5, 0.8333, 0.2569], ["H", 0.6667, 0.6667, 0.2569], ["H", 0.6667, 0.1667, 0.2569], ["H", 0.8333, 0.5, 0.2569], ["H", 0.0, 0.8333, 0.2569], ["H", 1.0, 0.3333, 0.2569], ["O", 0.4733, 0.0238, 0.8074], ["O", 0.9407, 0.4022, 0.7683], ["Al", 0.0147, 0.6799, 0.9451], ["Si", 0.9355, 0.2872, 0.7899], ["Si", 0.1703, 0.7962, 0.6774], ["O", 0.9371, 0.0536, 0.6837], ["Al", 0.8434, 0.0055, 0.6527], ["O", 0.5285, 0.1505, 0.8701], ["O", 0.5377, 0.3877, 0.8383], ["O", 0.8822, 0.6917, 0.8693], ["O", 0.9703, 0.3455, 0.9129], ["O", 0.2991, 0.8745, 0.6535], ["Al", 0.7021, 0.0303, 0.7568], ["Si", 0.4922, 0.3287, 0.6515], ["O", 0.5509, 0.2698, 0.7323], ["O", 0.4066, 0.5717, 0.7931], ["O", 0.1721, 0.0752, 0.9137], ["O", 0.6301, 0.3205, 0.9666], ["Si", 0.9863, 0.3321, 0.648], ["O", 0.0267, 0.2147, 0.7824], ["Si", 0.3247, 0.4999, 0.9475], ["O", 0.4437, 0.4681, 0.7296], ["O", 0.8438, 0.0173, 0.748], ["O", 0.4186, 0.3459, 0.8887], ["Si", 0.7522, 0.7096, 0.9391], ["O", 0.0302, 0.6653, 0.9101], ["Al", 0.3274, 0.483, 0.6561], ["O", 0.2316, 0.7353, 0.7642], ["O", 0.02, 0.6111, 0.8064], ["O", 0.8559, 0.8135, 0.915], ["Si", 0.2327, 0.6979, 0.7309], ["O", 0.0937, 0.2246, 0.7302], ["Al", 0.2989, 0.4045, 0.8811], ["Si", 0.0253, 0.6833, 0.876], ["O", 0.0399, 0.025, 0.9639], ["O", 0.3873, 0.179, 0.637], ["O", 0.8633, 0.652, 0.6364], ["O", 0.724, 0.816, 0.8674], ["Si", 0.3833, 0.5403, 0.7107], ["O", 0.8578, 0.6734, 0.96], ["O", 0.5098, 0.2386, 0.9215], ["Si", 0.0079, 0.112, 0.755], ["O", 0.0172, 0.5481, 0.8609], ["O", 0.986, 0.361, 0.8214], ["O", 0.1524, 0.8293, 0.8647], ["O", 0.8774, 0.1713, 0.6358], ["Al", 0.0537, 0.8848, 0.7837], ["Si", 0.5991, 0.0617, 0.8787], ["O", 0.7203, 0.5685, 0.7337], ["O", 0.1652, 0.3841, 0.9616], ["O", 0.3588, 0.6463, 0.9614], ["O", 0.6855, 0.4977, 0.7882], ["O", 0.4807, 0.613, 0.6811], ["O", 0.079, 0.6293, 0.6713], ["O", 0.245, 0.9509, 0.7901], ["O", 0.6492, 0.377, 0.6355], ["O", 0.2297, 0.6069, 0.8262], ["Al", 0.0113, 0.5852, 0.77], ["O", 0.5157, 0.042, 0.9608], ["O", 0.9925, 0.3387, 0.682], ["O", 0.9354, 0.7056, 0.7672], ["O", 0.5517, 0.0453, 0.6368], ["Si", 0.3626, 0.0877, 0.8071], ["O", 0.4286, 0.4402, 0.959], ["O", 0.144, 0.2463, 0.8778], ["O", 0.0899, 0.8821, 0.6767], ["O", 0.3414, 0.1365, 0.9637], ["Si", 0.8546, 0.8138, 0.8799], ["Si", 0.8599, 0.1833, 0.9191], ["O", 0.6908, 0.7828, 0.9597], ["O", 0.2466, 0.4369, 0.6903], ["O", 0.4121, 0.0019, 0.7448], ["Al", 0.3844, 0.9045, 0.775], ["O", 0.5135, 0.8948, 0.8829], ["Si", 0.0601, 0.529, 0.8288], ["O", 0.9757, 0.982, 0.6355], ["O", 0.1473, 0.3874, 0.6351], ["O", 0.528, 0.3852, 0.6824], ["O", 0.0114, 0.5317, 0.9627], ["O", 0.4506, 0.2398, 0.7931], ["O", 0.3855, 0.6502, 0.6365], ["O", 0.8681, 0.2115, 0.9567], ["O", 0.5167, 0.7607, 0.8264], ["O", 0.1481, 0.8434, 0.9598], ["O", 0.3135, 0.4878, 0.9141], ["Al", 0.0159, 0.3888, 0.9476], ["O", 0.6446, 0.5654, 0.9242], ["Al", 0.5564, 0.7351, 0.7872], ["Si", 0.7562, 0.6281, 0.7656], ["O", 0.3657, 0.5119, 0.8525], ["Al", 0.6555, 0.1308, 0.8171], ["Al", 0.8166, 0.4972, 0.6535], ["O", 0.014, 0.8997, 0.818], ["Al", 0.9808, 0.4937, 0.6972], ["O", 0.6672, 0.1093, 0.7288], ["Al", 0.0992, 0.2479, 0.6951], ["Al", 0.4526, 0.2511, 0.8619], ["Si", 0.5971, 0.3657, 0.8087], ["Al", 0.6041, 0.8598, 0.8564], ["O", 0.6921, 0.299, 0.8172], ["O", 0.5444, 0.8783, 0.772], ["O", 0.5195, 0.8849, 0.6796], ["O", 0.1914, 0.2023, 0.6703], ["Si", 0.4625, 0.9808, 0.6663], ["O", 0.7699, 0.1433, 0.7894], ["O", 0.685, 0.857, 0.6394], ["Si", 0.0667, 0.1046, 0.8952], ["O", 0.4773, 0.0919, 0.6898], ["O", 0.4356, 0.4328, 0.6351], ["O", 0.0667, 0.5734, 0.729], ["Si", 0.5071, 0.1788, 0.9521], ["Al", 0.1715, 0.0147, 0.9473], ["Al", 0.0751, 0.025, 0.6694], ["O", 0.3011, 0.1014, 0.8391], ["O", 0.9277, 0.0882, 0.9114], ["Al", 0.1225, 0.9469, 0.8462], ["O", 0.9243, 0.4256, 0.6334], ["O", 0.2494, 0.8109, 0.7073], ["Si", 0.5283, 0.1204, 0.7247], ["O", 0.6815, 0.0525, 0.8482], ["O", 0.0699, 0.0109, 0.7605], ["O", 0.8151, 0.4464, 0.6873], ["O", 0.3451, 0.6478, 0.7257], ["O", 0.0023, 0.9689, 0.8723], ["Al", 0.5714, 0.4228, 0.72], ["Si", 0.3695, 0.597, 0.825], ["Al", 0.509, 0.3971, 0.9215], ["O", 0.7039, 0.7347, 0.7754], ["O", 0.7096, 0.1305, 0.9054], ["Al", 0.5278, 0.7608, 0.6607]]}, "definitions": "The barrier for holes is the channel's valence edge less the insulator's, and that for electrons is the insulator's conduction edge less the channel's. By our own rule, the glass's valence edge passes over one filled level for every 20 anions, which in oxides usually puts it 0.2 to 0.7 eV under the highest, and with nitrogen can put it further. Its conduction edge passes over up to as many empty levels that are spread over fewer than ten atoms.", "run_times": ["r²SCAN and HSE06 on the channel's crystal (4 atoms): 11 s on 16 vCPUs (Intel Xeon).", "melt, quench and vibrations of the glass with PET-MAD, 6 runs (121 atoms): 1,973 to 2,787 s each on 4 vCPUs (AMD EPYC).", "r²SCAN relaxation of the glass in the DFT code, 6 runs (121 atoms): 88 to 274 s each on 16 vCPUs (AMD EPYC).", "levels of the glass in the DFT code, once with HSE06 and twice with dielectric-dependent PBE0, 6 runs (121 atoms): 221 to 248 s each on 16 vCPUs (AMD EPYC).", "melt and quench of the insulator on the channel with PET-MAD, 10 runs (298 atoms): 696 to 2,101 s each on 16 vCPUs (AMD EPYC, Intel Xeon).", "r²SCAN relaxation of the stack in the DFT code, 10 runs (388 atoms): 343 to 604 s each on 16 vCPUs (AMD EPYC, Intel Xeon)."]}